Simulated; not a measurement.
{"formula": "C14H15FN4O4", "space_group": "P-1", "property": "relaxed structure and formation energy", "method": {"name": "r²SCAN+rVV10", "program": "dft", "known_error": "On molecular and organic crystals with hydrogen in our tests, none with a Hubbard U, it put 14 formation energies 0.1 eV per atom below their measured enthalpies, and made volumes 5% too small, on average. Its competing phases and elements may have used any of our builds. Put on one zero, their energies agreed within 0.13 meV per atom in nine of ten, but about one magnetic run in fifty ended in another state."}, "notes": ["The hull is built from a list of measured and predicted phases of these elements, in the same method. Most of those were relaxed by a learned potential and then loosely by DFT, which in a few left the potential's cell as it was.", "The formation energy leaves out zero-point energy, which matters with so much hydrogen, and in our tests those of compounds rich in N–H bonds lay 0.06 to 0.19 eV per atom below their measured enthalpies.", "The cohesive energy is relative to free atoms, and not to free molecules.", "An organic compound can lie far above the hull and still keep, since its bonds change only over high barriers.", "The groups are judged by their atoms' distances, and leave out bonds to metals.", "A label such as C1 counts that element's sites, in the structure's order.", "The formation energy is relative to graphite, H₂ molecules, O₂ molecules, N₂ molecules and F₂ molecules.", "Our list of phases has no other structure of this formula, so none was compared.", "In a crystal of molecules, the gap in r²SCAN+rVV10 was typically 35 to 45% narrower than by G₀W₀ in our tests."], "structure": {"cell": {"a": 4.981, "b": 9.561, "c": 14.72, "alpha": 76.86, "beta": 88.91, "gamma": 78.09}, "sites": [["C", "2i", 0.0079, 0.1975, 0.4329], ["C", "2i", 0.068, 0.4734, 0.2386], ["C", "2i", 0.082, 0.2539, 0.5138], ["C", "2i", 0.0923, 0.6096, 0.9172], ["C", "2i", 0.1144, 0.0361, 0.328], ["C", "2i", 0.1275, 0.8907, 0.7212], ["C", "2i", 0.1696, 0.3148, 0.1261], ["C", "2i", 0.1849, 0.0825, 0.4053], ["C", "2i", 0.2261, 0.2024, 0.7834], ["C", "2i", 0.2331, 0.7375, 0.6201], ["C", "2i", 0.2506, 0.4979, 0.887], ["C", "2i", 0.304, 0.1209, 0.8843], ["C", "2i", 0.3564, 0.3349, 0.7747], ["C", "2i", 0.4101, 0.8522, 0.1049], ["H", "2i", 0.0065, 0.2326, 0.7682], ["H", "2i", 0.0931, 0.6292, 0.3923], ["H", "2i", 0.1895, 0.9187, 0.7839], ["H", "2i", 0.1653, 0.1688, 0.9327], ["H", "2i", 0.2459, 0.9453, 0.306], ["H", "2i", 0.252, 0.9372, 0.1244], ["H", "2i", 0.3244, 0.1403, 0.7336], ["H", "2i", 0.3059, 0.0039, 0.8973], ["H", "2i", 0.3244, 0.6863, 0.4565], ["H", "2i", 0.375, 0.0291, 0.444], ["H", "2i", 0.3788, 0.6464, 0.6033], ["H", "2i", 0.3633, 0.8403, 0.0355], ["H", "2i", 0.4122, 0.3099, 0.2414], ["H", "2i", 0.4031, 0.3848, 0.7034], ["H", "2i", 0.4451, 0.4379, 0.9202], ["O", "2i", 0.1338, 0.5027, 0.3111], ["O", "2i", 0.3253, 0.2389, 0.5377], ["O", "2i", 0.3291, 0.2153, 0.101], ["O", "2i", 0.4028, 0.7132, 0.1707], ["N", "2i", 0.1293, 0.6782, 0.444], ["N", "2i", 0.1721, 0.4549, 0.8112], ["N", "2i", 0.2288, 0.366, 0.2026], ["N", "2i", 0.2971, 0.7793, 0.6958], ["F", "2i", 0.1722, 0.6518, 0.9918]], "relaxed_in": "r²SCAN+rVV10", "before_relaxation": {"source": "a measured one from the Crystallography Open Database", "space_group": "P-1", "cell": {"a": 5.082, "b": 9.749, "c": 15.148, "alpha": 77.78, "beta": 89.74, "gamma": 77.45}, "sites": [["C", "2i", 0.0034, 0.2031, 0.4339], ["C", "2i", 0.0664, 0.4776, 0.2372], ["C", "2i", 0.0731, 0.2588, 0.5146], ["C", "2i", 0.0947, 0.6065, 0.9154], ["C", "2i", 0.1154, 0.0425, 0.3319], ["C", "2i", 0.1235, 0.8864, 0.7175], ["C", "2i", 0.1671, 0.3168, 0.1285], ["C", "2i", 0.1806, 0.0893, 0.4077], ["C", "2i", 0.2263, 0.201, 0.7855], ["C", "2i", 0.2348, 0.733, 0.6194], ["C", "2i", 0.2493, 0.4956, 0.8867], ["C", "2i", 0.3064, 0.1215, 0.8838], ["C", "2i", 0.3527, 0.3309, 0.7773], ["C", "2i", 0.4129, 0.8516, 0.1045], ["H", "2i", 0.0278, 0.2305, 0.7755], ["H", "2i", 0.12, 0.645, 0.398], ["H", "2i", 0.1668, 0.9178, 0.7698], ["H", "2i", 0.1809, 0.1624, 0.9266], ["H", "2i", 0.2315, 0.9636, 0.3141], ["H", "2i", 0.2732, 0.9317, 0.1179], ["H", "2i", 0.302, 0.1409, 0.7424], ["H", "2i", 0.3115, 0.0174, 0.8924], ["H", "2i", 0.315, 0.685, 0.459], ["H", "2i", 0.3448, 0.044, 0.4416], ["H", "2i", 0.3582, 0.6565, 0.6016], ["H", "2i", 0.3798, 0.8428, 0.0418], ["H", "2i", 0.388, 0.321, 0.24], ["H", "2i", 0.3932, 0.3663, 0.7129], ["H", "2i", 0.4156, 0.4467, 0.9183], ["O", "2i", 0.1326, 0.5081, 0.3078], ["O", "2i", 0.3122, 0.2466, 0.5382], ["O", "2i", 0.322, 0.2163, 0.1047], ["O", "2i", 0.4067, 0.7162, 0.1688], ["N", "2i", 0.1381, 0.6768, 0.4438], ["N", "2i", 0.1712, 0.4511, 0.8123], ["N", "2i", 0.2257, 0.3684, 0.2028], ["N", "2i", 0.2965, 0.7746, 0.6941], ["F", "2i", 0.1717, 0.65, 0.9883]]}}, "values": {"formation_energy_eV_per_atom": -0.323, "energy_above_hull_meV_per_atom": 231, "cohesive_energy_eV_per_atom": 4.91, "band_gap_eV": 3.23, "gap_is_direct": false, "least_direct_gap_eV": 3.27, "density_g_per_cm3": 1.6, "volume_Å3_per_atom": 8.78, "magnetic_order": "none", "covalent_groups_of_non_metals_per_formula_unit": {"C6H6N2O": 1, "C8H9FN2O3": 1}, "dimensions_of_bonding": 0, "is_polar": false, "nearest_neighbours_Å": {"H–N": 1.01, "C–H": 1.08, "C–O": 1.23, "C–N": 1.33, "C–C": 1.35, "C–F": 1.35}, "neighbours": {"C1": "3 C (2 at 1.39 and 1 at 1.50 Å)", "C2": "1 O at 1.23 Å and 2 N at 1.37 and 1.38 Å", "C3 and C7": "1 O at 1.23 to 1.24 Å, 1 N at 1.34 to 1.38 Å and 1 C at 1.44 to 1.50 Å", "C4": "1 F at 1.35 Å and 2 C at 1.35 and 1.44 Å", "C5 and C8": "1 H at 1.08 Å and 2 C at 1.39 Å (C–C–C 119°)", "C6, C10 and C11": "1 H at 1.08 to 1.09 Å, 1 N at 1.33 to 1.36 Å and 1 C at 1.35 to 1.39 Å (N–C–C 121 to 123°)", "C9 and C12": "2 H at 1.09 Å (109° apart) and 2 C at 1.52 to 1.53 Å (C–C–C 101 to 102°)", "C13": "1 H at 1.09 Å, 1 O at 1.39 Å, 1 N at 1.51 Å and 1 C at 1.52 Å", "C14": "2 H at 1.09 Å (110° apart), 1 O at 1.46 Å and 1 C at 1.52 Å (O–C–C 106°)", "H1, H3, H4, H5, H6, H7, H8, H10, H11, H12, H14 and H15": "1 C at 1.08 to 1.09 Å", "H2": "1 N at 1.02 Å, facing 1 O at 1.87 Å (N–H···O 162°)", "H9": "1 N at 1.01 Å, facing 1 O at 2.03 Å (N–H···O 164°)", "H13": "1 N at 1.06 Å, facing 1 N at 1.69 Å (N–H···N 179°)", "O1, O2 and O3": "1 C at 1.23 to 1.24 Å", "O4": "2 C at 1.39 and 1.46 Å (110° apart)", "N1": "2 H at 1.01 and 1.02 Å (119° apart) and 1 C at 1.34 Å", "N2": "3 C (1 at 1.36, 1 at 1.38 and 1 at 1.51 Å)", "N3": "1 H at 1.06 Å and 2 C at 1.37 and 1.38 Å (C–N–C 128°)", "N4": "2 C at 1.33 and 1.34 Å (119° apart)", "F": "1 C at 1.35 Å"}, "lowest_mixture_of_other_formulas": [{"formula": "C", "share_of_atoms": 0.329}, {"formula": "NH4CH2O2N", "space_group": "Ibam", "share_of_atoms": 0.289, "formation_energy_eV_per_atom": -0.731, "structure_is_from": "the Materials Project"}, {"formula": "(NH4)2CO3·H2O", "space_group": "Pnma", "share_of_atoms": 0.224, "formation_energy_eV_per_atom": -0.855, "structure_is_from": "OQMD"}, {"formula": "NH4F", "space_group": "P-43m", "share_of_atoms": 0.158, "formation_energy_eV_per_atom": -0.962, "structure_is_from": "our own calculations"}], "energy_above_that_mixture_meV_per_atom": 231}, "measured": ["Measured at 110 K: a = 5.082 Å, b = 9.749 Å, c = 15.148 Å, α = 77.78°, β = 89.74° and γ = 77.45° (Aitipamula et al., Crystal Growth & Design, 2014; COD 4512287). The relaxed volume is 6.7% smaller. In the measured cell, the relaxed fractional coordinates put every atom but H within 0.10 Å of its measured place, and every H within 0.26 Å. A measured place of H is often rough, above all where it was found with X-rays, which hardly see H and put it too near the atom that it is bonded to."], "notes_on_the_results": {"notes": ["DFT reaches this structure both by itself and after a learned potential has taken the relaxation's first steps. No distortion of lower symmetry was looked for, except any that an order of spins or orbitals brings, so the crystal may be unstable against one.", "Its volume ends 7% smaller than in the measured structure from which it began. The calculation leaves out thermal and zero-point expansion.", "The strongest bonds, judged by their lengths, form separate C₈H₉O₃N₂F and C₆H₆ON₂ groups, and the shortest contact between those is H–N at 1.69 Å. Between atoms other than H it is N–N at 2.75 Å.", "The NH₄F in the mixture lies 11 meV per atom below a measured form, which is in space group P6_3mc (COD 2107259).", "No moments survive from a start with parallel spins.", "The band gap is indirect, from Γ to the zone-boundary point k = (0.5, 0, 0). The least direct gap lies at the zone-boundary point k = (0.5, 0, −0.5). Here k is in the reciprocal axes of the conventional cell."]}, "run_times": {"relaxation_and_ground_state": ["The learned potential PET-MAD, first guess at the structure, which DFT may not use (76 atoms): 40 s on 4 vCPUs (Intel Xeon).", "r²SCAN+rVV10 single point, 2 runs (76 atoms, 16 k-points, spin-polarised): 14 to 32 s each on 16 vCPUs.", "r²SCAN+rVV10 relaxation, 5 runs (76 atoms): from 17 s (20 k-points, 2 steps) to 40 s (72 k-points, 2 steps) on 16 vCPUs, summing to 2.2 min.", "r²SCAN+rVV10 single point with band energies, 2 runs (76 atoms, 20 k-points): 15 s (bands at 21 k-points) and 16 s (bands at 52 k-points) on 16 vCPUs (AMD EPYC).", "Together these used 58 vCPU-minutes."]}}